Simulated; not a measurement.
{"formula": "Y5MgIn4", "space_group": "P4/mmm", "property": "orbital make-up of the electronic states", "method": {"name": "r²SCAN, with Löwdin's projections of the states", "program": "our DFT code", "known_error": "In our tests on 61 crystals, our DFT code and VASP agreed within 0.05 eV on a centre and 1 point on a share nine times in ten, but another choice of orbitals often changes a share by 10 to 60% of itself, and typically moves a centre by 0.1 eV, or by 0.3 for an early metal's d and 0.7 for a metal's p."}, "notes": ["Our DFT code projects the states on free atoms' orbitals, made orthogonal by Löwdin's method, and our own script averages over energy, so counts and shares are approximate.", "A shell's centre is the mean energy of the middle 80% of its filled states, over all its element's atoms, and its marks are the means around their 10% and 90% points. Its count includes its share of the bonds, so a formally empty shell has one too.", "Energies are from the Fermi level, and states are counted down to −17 eV. A shell may have gaps between its marks, so its centre is a mean and needn't be a level. Weight in a distant band can pull a mark far out, and the centre too.", "Densities of states are of both spins, and are converged to about 5%, except beside narrow peaks and in dips. Those at the Fermi level are averaged over about 0.1 eV, so beside a steep edge they take in its tail.", "The rest of the states lies in shells that aren't named, such as most elements' outer s, or in no orbital, as between the atoms. Most metals' empty p shells aren't projected on, so their neighbours' counts and shares take in part of that weight.", "The d shell of Y is wide enough to take in part of the neighbours' states, so its weight in the filled states and at the Fermi level can be too high.", "These states are calculated without spin–orbit coupling, which would split In 5p."], "structure": {"cell": {"a": 3.769, "c": 18.713}, "sites": [["Y", "1a", 0, 0, 0], ["Y", "2g", 0, 0, 0.1996], ["Y", "2g", 0, 0, 0.3999], ["Mg", "1d", 0.5, 0.5, 0.5], ["In", "2h", 0.5, 0.5, 0.0999], ["In", "2h", 0.5, 0.5, 0.3025]], "relaxed_in": "r²SCAN", "starting_structure": "a calculated one from the Alexandria database"}, "values": {"filled_shells": {"Y 4d": {"electrons_per_atom": 2.2, "centre_eV": -1.73, "lower_mark_eV": -5.2, "upper_mark_eV": -0.2}, "In 5s": {"electrons_per_atom": 1.2, "centre_eV": -5.88, "lower_mark_eV": -7.3, "upper_mark_eV": -3.3}, "In 5p": {"electrons_per_atom": 2.3, "centre_eV": -2.14, "lower_mark_eV": -5.1, "upper_mark_eV": -0.7}}, "states_at_the_fermi_level_per_eV_per_atom": 0.53, "mean_states_per_eV_per_atom_in_ranges_from_the_fermi_level": {"−1.5 to 0 eV": 0.64, "−0.3 to 0 eV": 0.62, "0 to 0.3 eV": 0.47, "0 to 1.5 eV": 0.93}, "shares_at_the_fermi_level_percent": {"Y 4d": 77, "In 5p": 14, "In 5s": 2, "the rest": 7}, "states_at_the_fermi_level_per_eV_per_atom_of_its_element": {"Y 4d": 0.81, "In 5s": 0.026, "In 5p": 0.18}}, "ground_state": {"method": "r²SCAN", "program": "our DFT code", "energy_above_hull_meV_per_atom": 55, "magnetic_order": "none"}, "notes_on_the_results": {"notes": ["Within 1.5 eV of the Fermi level the density of states, per eV and atom and averaged over about 0.1 eV, is highest (1.43) at +0.85 eV. Within 1.5 eV of the Fermi level it is lowest (0.45) at +0.20 eV."]}, "run_times": {"this_property": ["Our DFT code, r²SCAN single point with density of states (10 atoms, 300 k-points, 1,156-point k-mesh for the density of states): 18 s on 16 vCPUs (AMD EPYC)."]}}